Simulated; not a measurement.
{"film": "Mo", "face": "Mo(110)", "precursor": "MoOCl4", "co_reactants": ["AlH3(N(CH3)3)"], "about": "A calculated cycle of thermal atomic layer deposition (ALD), in growth on one face of the film itself, so it says nothing of nucleation on another material. Its values are calculated, and use a measurement only where they say so. The precursor and the process may never have been tried, and volatility wasn't calculated. * marks an adsorbed species, (g) a gas and (s) a solid. Formulas show which atoms are joined, and no multiple bonds.", "caveat": "In rev-vdW-DF2's tests of this slab with Cl, CO and an adatom, a finer k-mesh than the energies' moved an energy of adsorption by up to 0.03 eV (1.5%), a wider cell (where the site was the same) by 0.02 eV (0.8%), and more held layers by 0.02 eV (0.9%), where the percentages are of those energies' mean size.", "series": ["Thermal ALD on Mo(110) with AlH3(N(CH3)3), in which the metal's precursor changes", "Thermal ALD on Mo(110) from MoOCl4, in which the co-reactant changes", "Thermal ALD from MoOCl4 and AlH3(N(CH3)3), in which the film or its face changes"], "conditions": "MoOCl4 at 10 Pa for 2 s, then AlH3(N(CH3)3) at 100 Pa for 10 s, each followed by 5 s in vacuum.", "method": {"slab": "The slab was cut from the crystal at rev-vdW-DF2's lattice (a = 3.149 Å), and is 6.7 Å thick, with its lowest 50% of atoms held.", "dft": "Plane-wave PAW DFT in our DFT code. Each adsorbed fragment and each step was calculated alone on a slab about 11 to 14 Å wide. Learned potentials proposed poses and paths, and rev-vdW-DF2 gave the structures and the adsorbates' harmonic vibrations. r²SCAN+rVV10, optB88-vdW and RPBE are single points on those. optB88-vdW is close kin to rev-vdW-DF2, so their agreement shows little. RPBE has no dispersion, and can leave a molecule unbound on those structures, which acts as a false barrier to its landing, so its kinetics means little for bulky precursors.", "network": "The steps were listed by rule: the loss of each ligand, the scissions of small fragments, chosen transfers of H and of ligands, and the ways to volatile products. A step outside that list may be faster. A metal complex or silane that any of our cycles doses is taken only in the pose in which it lands, even where a step makes it on the face. Some have a form that is lower by 0.2 to about 2 eV, so such a step can be far too slow. A larger ligand breaks down only by the one or two routes that a rough search with the learned potential PET-MAD found easiest, and takes H in one order. That choice matters: for one Ru precursor, adding other cycles' carbon fragments cut the growth 7 to 600 times, and the precursor's own deposition thousands of times. The co-reactant by itself runs on all this cycle's steps, which depend on the precursor's ligands, so its own deposit, and whether growth counts as self-limited, can differ greatly between cycles on one face.", "rates": "Harmonic transition-state theory, on the adsorbates' own modes less a saddle's lowest, with those under 50 cm⁻¹ raised to that, and ideal gases with their full entropy. There's no tunnelling, and equivalent paths count once. Diffusion and a molecule's landing in its adsorbed state are assumed to have no barrier. An atom joins or leaves a solid, with no barrier, as a bare adatom. On a flat face a lone one usually lies well above the solid, so the last ligand may leave more easily at a real step or island. A metal atom can also do so with one of the face's O, as at a kink, and in a further run with one halogen. Either can give etching, which may or may not be real. Where DFT's layers of a compound film's own elements, or of Al or Zn, gather into islands, atoms also pass straight between those and the solids, which can speed etching as well as growth, though a step's values are a lone adatom's. Other atoms first have to leave theirs.", "simulation": "Our own mean-field rate equations, with 15 sites a nm² and nothing fitted to measurements, ran from the clean face for up to 100 cycles. Residues can go on building up for thousands, so even a growth that isn't marked as still changing may later fall, or stop. By-products never return, one with a metal, Si or B but no C or H leaves no faster than its vapour pressure in that functional allows (where it isn't also a reactant, and the calculated solids and 100 Pa of O2 can make it up; RPBE's is often many powers of ten above the others', and can give false etching), and the face keeps its structure. In a cycle, residues stay on top and block the face, and a solid that their chemical potentials favour is only noted. The precursor was also run by itself, on the steps that all its cycles on this face share, and once more with its metal's carbides, nitrides, oxides and phosphides free to grow and one atomic layer of the film within reach. Any carbon of its own can also become graphite, with no barrier, in a third such run, and in no other. In those three its own O, and its N except on a nitride, are crowded as its other fragments are. No other solid has a surface of its own, so the model can miss the growth of an oxide that ends a real window. The cycles ended sooner only where they repeated exactly, or were very slow to integrate. Any others are marked as still changing if their deposit varied by over 5% plus 0.005 atoms a nm² in the last 30, unless they swing. A swing's mean can depend on the time steps. Bare foreign adatoms that are under 1e-20 a site name no solid, unless the face also holds islands of them, or bare carbon chains.", "crowding": "A fragment's binding weakens as in DFT's layers of it, or of one with the same two or more atoms other than H, and steeply beyond the densest, which a small cell can make too sharp for a large ligand. Any other, and NH3, is raised by the layer's spreading pressure times its van der Waals footprint, and if it's volatile by at most its binding. Any attraction in DFT's layers is left out, unless single atoms gather into islands. A gas with a calculated vapour pressure counts as volatile above 1e-4 Pa, a sharp switch that can itself start or stop the growth. Only this cycle's own layers lend their curves, so another cycle on this face may crowd the same fragment differently. A molecule that may lie on top of the layer takes almost no room, so one that evaporates slowly can pile up past a layer. A metal complex's saddle is raised as its reactants are, and any other by the mean of its two sides. There are no hydrogen bonds between unlike species, so NH3 and H2O are hindered too much. In 5678 of our rev-vdW-DF2 calculations of a fragment or a saddle in a layer of another, made after this rule was chosen, the mean rise was 0.52 eV, and 0.80 eV by this rule, whose mean error was 0.50 eV (77% of the rises' mean size). 40% of those layers were of O, CO, Cl or F, and 75% on pure metals. A full layer can jam, since a step's products need their whole size in it, which can give a false lack of growth. Growth can be very sensitive to those sizes: making one residue 7% smaller cut one cycle's a hundredfold, and giving fragments that differ only in H their own sizes, in place of one, moved some onsets by over 200 K, in several functionals alike. The model also assumes that H crowds only H, that bare metal atoms crowd only each other, that a co-reactant's own O, N, halogen, Si, B, Al or Zn species crowd only each other (but for O beside a halide or oxide precursor), and that all the rest crowd each other. In DFT's layers those groups do crowd each other. The assumption stands in for a real layer's defects and for reactions on top of it, so the groups' amounts can add up to more than a real face holds. One further run has a single group. Where a layer was calculated in two cells, and its lone fragment binds more strongly in the wider one than in the narrower, that gain is left out, as is any smaller repulsion. Once off its Al, the alane's amine is crowded with the precursor's residues, on its own layer's curve, but is raised by at most its binding."}, "checks_against_measurements": ["This model missed our pass mark against published processes (70% of each outcome right, and temperatures within 50 K, better than guessing their median and 75% in order). So did an earlier version, whose cases guided its changes. It ran at its own doses, on flat faces, and is fitted to no case, but wasn't built blind to any. Growth counted, self-limited or not, at any temperature that the paper tried, unless one foreign solid stayed favoured. The figures are rev-vdW-DF2's. Its new cases are too few for a pass. Of 6 processes that grew the metal, it grew it in 3, but all of those are just old cases with one more dose. In 6 that grew an oxide or a nitride, it grew no metal, but nothing else either. For 7 precursors, its temperatures of decomposition were a mean 219 K from the published ones (42% of the absolute temperature; +162 K with its sign), or 120 K (23%; +40 K) if their carbon can become graphite, against 85 K for guessing their median. Many of the published ones are only upper bounds, and one is disputed. On the old cases, which are no test of the changes, it grew the metal in 19 of the 24 that did (RPBE in 4, and rev-vdW-DF2 in 2 if every adsorbate crowds every other), and wrongly in 3 of the 11 that didn't. It was off by 78 K (16%; +58 K) in 18 lowest reported temperatures of growth, against 47 K for guessing, and by 267 K (50%; +255 K) in 8 of decomposition, or 126 K (24%; +37 K) with graphite, against 86 K. Temperatures outside 50 to 650 °C count as those ends, and without graphite 9 of the 15 precursors didn't decompose below 650 °C. Most of the processes that grew the metal burn the ligands of Ru, Rh or Ir, and none confirms the model's growth from a chloride, or of a silicide or an aluminide.", "Against the tabulated enthalpies of 26 whole reactions of 12 precursors (halides, carbonyls and RuO₄), for each molecule of precursor, the mean absolute error was 1.57 eV (47% of the mean size) in rev-vdW-DF2, 1.59 (47%) in r²SCAN+rVV10, 1.94 (57%) in optB88-vdW and 1.76 (52%) in RPBE. Every one was too far uphill in every method, so the methods' spread doesn't show this error. VASP repeated three of them in all but RPBE, and was a further 0.05 to 0.36 eV uphill (2% to 13% of the error). In rev-vdW-DF2, 93 differences between them of over 0.3 eV (5.1 on average) were 15% off, and 95% had the right sign. So rev-vdW-DF2 missed our pass mark (0.5 eV and 15%). For 3 that burn two precursors' ligands, the mean absolute error was 5.53 eV (8.9% of the mean size) in rev-vdW-DF2, 4.46 (7.1%) in r²SCAN+rVV10, 5.67 (9.1%) in optB88-vdW and 4.88 (7.8%) in RPBE. So rev-vdW-DF2 missed our pass mark (the same).", "Against 15 barriers of small molecules on Ru, Rh, Ir and NiAl, derived from measurements (three are those of functionals that match molecular beams, one of them RPBE), the mean absolute error was 0.41 eV (46% of the mean size) in rev-vdW-DF2, 0.50 (55%) in r²SCAN+rVV10, 0.35 (39%) in optB88-vdW and 0.16 (18%) in RPBE. On average rev-vdW-DF2 put the 7 from the gas 0.56 eV (77%) too low, the 5 splittings on the surface 0.29 eV (31%) too low and the 3 recombinations 0.28 eV (22%) too high. In rev-vdW-DF2, 29 differences between them of over 0.2 eV (0.87 on average) were 58% off, and 86% had the right sign. So rev-vdW-DF2 missed our pass mark (0.2 eV and 25%, with differences under 50% off and 85% right in sign). RPBE met it. Trends between faces are barely tested. No measured case had a halogen, a precursor or a large ligand, or was on Mo or a silicide.", "Against 9 binding energies of H, O and small molecules on Ru, Rh and Ir, derived from measurements, the mean absolute error was 0.33 eV (29% of the mean size) in rev-vdW-DF2, 0.49 (43%) in r²SCAN+rVV10, 0.33 (29%) in optB88-vdW and 0.29 (25%) in RPBE. In rev-vdW-DF2, all of them were too strong. RPBE's error is mostly that of NH₃ and two alkanes, which it binds too weakly or not at all. In rev-vdW-DF2, 7 differences between them of over 0.2 eV (0.61 on average) were 25% off, and 100% had the right sign. So rev-vdW-DF2 missed our pass mark (0.2 eV and 25%, with differences under 50% off and 85% right in sign). Trends between faces are barely tested. No measured case had a halogen, a precursor or a large ligand, or was on Mo or a compound."], "this_network": {"fragments": 105, "steps": {"with a saddle": 170, "with no saddle on their lowest proposed path": 11, "with an estimated top": 10, "dropped, since a fragment of theirs falls apart by itself": 4, "left out for want of a value": 2}, "layers": 20, "left_out": ["AlH2(N(CH3)3)* → AlH2* + N(CH3)3*", "MoCl* + H* → Mo* + HCl*"]}, "how_steps_are_given": "Each functional's list is the reaction energy and the barrier (electronic, in eV), and log10 of the rate constant per second at 200, 300 and 400 °C. All are for the bare face, and count from reactants that lie apart, so crowding changes them. A rate is the constant times each reactant's coverage, and a landing's is for one site at its dose's pressure. The bonds and the prefactor are rev-vdW-DF2's, and the prefactor goes with the electronic barrier at 300 °C. The lists of fastest steps rank only scissions, chosen transfers and desorption, and not additions or most other reverse steps, which may be faster.", "cycle": {"simulation": "rev-vdW-DF2's at 75 °C", "outcome": "growth, with solid Al2O3 favoured; the co-reactant by itself, from the clean face, goes on depositing its own metal", "its last cycle's balance for each Mo atom, to two figures, without traces but with side reactions, which an endless supply of gas can make huge": "42 AlH3(N(CH3)3)(g) + 120 MoOCl4(g) → Mo(s) + 2.6 MoCl4(g) + 110 MoOCl3(g) + 3.6 MoO2Cl2(g) + 42 AlCl3(g) + 42 N(CH3)3(g) + 62 H2(g)", "doubt": "For its gases to leave at 75 °C, the model's crowding has to weaken their binding: MoOCl3's by at least 3.9 eV, AlCl3's by at least 1.2 eV, MoO2Cl2's by at least 3.6 eV and MoCl4's by at least 4.3 eV. On a real face they may stay, or react in another way.", "route": "One closed route along that cycle's net flows, for one unit of Mo. Others run beside it, so its net reaction needn't be the balance.", "net": {"reaction": "2 AlH3(N(CH3)3)(g) + 2 MoOCl4(g) → Mo(s) + MoO2Cl2(g) + 2 AlCl3(g) + 2 N(CH3)3(g) + 3 H2(g)", "electronic energy, and free energy at 200, 300 and 400 °C with each gas at 1 bar, in eV": {"rev-vdW-DF2": [-4.88, -7.55, -8.07, -8.58], "r²SCAN+rVV10": [-5.13, -7.79, -8.31, -8.83], "optB88-vdW": [-4.65, -7.32, -7.84, -8.35], "RPBE": [-5.57, -8.24, -8.76, -9.28]}, "agreement": "The functionals agree on the sign at 300 °C, where they differ by up to 0.92 eV, or 11% of its mean size.", "by_other_methods": {"about": "Enthalpy at 298 K, partly from measurement. The gases and the solid's free atoms are in each method, in Gaussians, with rev-vdW-DF2's vibrations. The atoms condense by their elements' measured enthalpies of sublimation (CRC Handbook, 2000), and a compound forms from its elements in rev-vdW-DF2. It has no spin–orbit coupling, whose lowering of a heavy atom would put deposition further downhill. No rate or simulation uses it. Against the tabulated enthalpies of 12 reductions of gaseous halides and oxides by H₂, the mean absolute error was 0.46 eV (20% of the mean size) in ωB97M-V, 0.55 (23%) in ωB97M(2) and 0.35 (15%) in CCSD(T). So ωB97M-V missed our pass mark (0.5 eV and 15%). On the 26 reactions by which the slabs' methods were checked, the mean absolute error was 0.72 eV (21% of the mean size) in ωB97M-V, 0.85 (25%) in ωB97M(2) and 0.32 (9.4%) in CCSD(T). On the 3 that burn ligands, the mean absolute error was 1.68 eV (2.7% of the mean size) in ωB97M-V, 1.68 (2.7%) in ωB97M(2) and 0.32 (2.1%) in CCSD(T) (on the 1 that gave a value). No scored case had Rh or Ir.", "enthalpy_at_25_°C_eV": {"CCSD(T)": -7.14, "ωB97M-V": -7.31, "ωB97M(2)": -6.5}}}, "doses": [{"dose": "MoOCl4", "sum": "2 MoOCl4(g) + 2 Al* → Mo(s) + MoO2Cl2(g) + 2 AlCl3(g)", "steps": [{"step": "MoOCl4(g) → MoOCl4*", "times": "2", "rev-vdW-DF2": [-6.07, 0.0, 3.7, 3.7, 3.6], "r²SCAN+rVV10": [-6.79, 0.0, 3.7, 3.7, 3.6], "optB88-vdW": [-5.98, 0.0, 3.7, 3.7, 3.6], "RPBE": [-3.88, 0.0, 3.7, 3.7, 3.6]}, {"step": "MoOCl4* → MoOCl2* + 2 Cl*, with no saddle by assumption", "times": "2", "note": "Many starts of MoOCl4* fell apart as they relaxed on the learned potential PET-MAD, so the simulation lets it split and rejoin with no saddle, beside any path that has one. DFT didn't test that.", "reaction_energy_eV": {"rev-vdW-DF2": -1.42, "r²SCAN+rVV10": -1.4, "optB88-vdW": -1.46, "RPBE": -1.45}}, {"step": "MoOCl2* → MoOCl* + Cl*", "rev-vdW-DF2": [-0.69, 0.12, 11.1, 11.4, 11.5], "r²SCAN+rVV10": [-0.73, 0.07, 11.7, 11.8, 11.9], "optB88-vdW": [-0.66, 0.14, 11.0, 11.3, 11.4], "RPBE": [-0.65, 0.0, 12.5, 12.5, 12.5], "bonds_at_the_saddle": "Mo–Cl 2.69 Å", "log10_prefactor": 12.5}, {"step": "MoOCl* → MoO* + Cl*", "rev-vdW-DF2": [0.16, 0.39, 8.5, 9.2, 9.7], "r²SCAN+rVV10": [0.13, 0.39, 8.5, 9.2, 9.7], "optB88-vdW": [0.18, 0.39, 8.5, 9.2, 9.7], "RPBE": [0.25, 0.45, 7.8, 8.7, 9.3], "bonds_at_the_saddle": "Mo–Cl 4.13 Å", "log10_prefactor": 12.6}, {"step": "MoO* → Mo(s) + O*, as at a kink, with no saddle by assumption", "reaction_energy_eV": {"rev-vdW-DF2": -1.58, "r²SCAN+rVV10": -1.63, "optB88-vdW": -1.51, "RPBE": -1.52}}, {"step": "MoOCl2* + O* → MoO2Cl2*", "note": "In DFT further bonds parted beyond its top.", "rev-vdW-DF2": [0.33, 0.62, 5.9, 7.1, 7.9], "r²SCAN+rVV10": [0.31, 0.66, 5.4, 6.7, 7.5], "optB88-vdW": [0.39, 0.61, 6.0, 7.1, 7.9], "RPBE": [0.53, 0.61, 6.0, 7.1, 7.9], "bonds_at_the_saddle": "Mo–O 2.79 Å", "log10_prefactor": 12.5}, {"step": "MoO2Cl2* → MoO2Cl2(g)", "rev-vdW-DF2": [4.99, 4.99, -34.5, -25.3, -18.9], "r²SCAN+rVV10": [5.57, 5.57, -40.6, -30.4, -23.3], "optB88-vdW": [4.94, 4.94, -33.9, -24.9, -18.6], "RPBE": [2.88, 2.88, -12.0, -6.7, -3.1], "log10_prefactor": 18.6}, {"step": "Al* + Cl* → AlCl*", "times": "2", "rev-vdW-DF2": [0.35, 0.62, 6.5, 7.6, 8.4], "r²SCAN+rVV10": [0.35, 0.69, 5.7, 7.0, 7.9], "optB88-vdW": [0.31, 0.6, 6.7, 7.8, 8.6], "RPBE": [-0.07, 0.52, 7.5, 8.5, 9.2], "bonds_at_the_saddle": "Al–Cl 2.33 Å", "log10_prefactor": 13.1}, {"step": "AlCl* + 2 Cl* → AlCl3*, with no saddle by assumption", "times": "2", "note": "Many starts of AlCl3* fell apart as they relaxed on the learned potential PET-MAD, so the simulation lets it split and rejoin with no saddle, beside any path that has one. DFT didn't test that.", "reaction_energy_eV": {"rev-vdW-DF2": 1.15, "r²SCAN+rVV10": 1.17, "optB88-vdW": 1.08, "RPBE": 1.12}}, {"step": "AlCl3* → AlCl3(g)", "times": "2", "rev-vdW-DF2": [2.45, 2.45, -9.1, -4.7, -1.7], "r²SCAN+rVV10": [2.73, 2.73, -12.1, -7.2, -3.8], "optB88-vdW": [2.43, 2.43, -8.9, -4.6, -1.6], "RPBE": [1.31, 1.31, 3.1, 5.3, 6.9], "log10_prefactor": 16.8}]}, {"dose": "AlH3(N(CH3)3)", "sum": "2 AlH3(N(CH3)3)(g) → 2 Al* + 2 N(CH3)3(g) + 3 H2(g)", "steps": [{"step": "AlH3(N(CH3)3)(g) → AlH3(N(CH3)3)*", "times": "2", "rev-vdW-DF2": [-3.54, 0.0, 4.9, 4.9, 4.9], "r²SCAN+rVV10": [-3.95, 0.0, 4.9, 4.9, 4.9], "optB88-vdW": [-3.43, 0.0, 4.9, 4.9, 4.9], "RPBE": [-2.6, 0.0, 4.9, 4.9, 4.9]}, {"step": "AlH3(N(CH3)3)* → AlH2(N(CH3)3)* + H*, with no saddle by assumption", "times": "2", "note": "Many starts of AlH3(N(CH3)3)* fell apart as they relaxed on the learned potential PET-MAD, so the simulation lets it split and rejoin with no saddle, beside any path that has one. DFT didn't test that.", "reaction_energy_eV": {"rev-vdW-DF2": -0.13, "r²SCAN+rVV10": -0.16, "optB88-vdW": -0.1, "RPBE": -0.16}}, {"step": "AlH2(N(CH3)3)* → AlH(N(CH3)3)* + H*", "times": "2", "note": "Its lowest proposed path had no saddle. Any further barrier is the height of a pose on that path over the lowest one. In DFT further bonds parted beyond its top.", "rev-vdW-DF2": [-0.19, 0.02, 12.8, 12.8, 12.7], "r²SCAN+rVV10": [-0.22, 0.0, 13.0, 13.0, 13.0], "optB88-vdW": [-0.16, 0.06, 12.3, 12.4, 12.4], "RPBE": [-0.2, 0.06, 12.3, 12.4, 12.4], "log10_prefactor": 12.9}, {"step": "AlH(N(CH3)3)* → Al(N(CH3)3)* + H*", "times": "2", "rev-vdW-DF2": [-0.2, 0.04, 12.9, 12.9, 12.9], "r²SCAN+rVV10": [-0.23, 0.03, 13.0, 13.0, 13.0], "optB88-vdW": [-0.18, 0.05, 12.7, 12.8, 12.8], "RPBE": [-0.21, 0.05, 12.7, 12.8, 12.8], "bonds_at_the_saddle": "Al–H 1.93 Å", "log10_prefactor": 13.3}, {"step": "Al(N(CH3)3)* → Al* + N(CH3)3*", "times": "2", "rev-vdW-DF2": [0.26, 0.94, 3.7, 5.3, 6.5], "r²SCAN+rVV10": [0.34, 1.09, 2.0, 4.0, 5.3], "optB88-vdW": [0.24, 0.91, 4.0, 5.6, 6.7], "RPBE": [0.74, 1.05, 2.5, 4.4, 5.7], "bonds_at_the_saddle": "Al–N 3.19 Å", "log10_prefactor": 13.6}, {"step": "N(CH3)3* → N(CH3)3(g)", "times": "2", "rev-vdW-DF2": [1.18, 1.18, 4.9, 6.9, 8.2], "r²SCAN+rVV10": [1.34, 1.34, 3.1, 5.4, 7.0], "optB88-vdW": [1.24, 1.24, 4.2, 6.3, 7.8], "RPBE": [0.13, 0.13, 13.0, 13.1, 13.1], "log10_prefactor": 17.2}, {"step": "2 H* → H2*, with no saddle by assumption", "times": "3", "note": "Many starts of H2* fell apart as they relaxed on the learned potential PET-MAD, so the simulation lets it split and rejoin with no saddle, beside any path that has one. DFT didn't test that.", "reaction_energy_eV": {"rev-vdW-DF2": 1.01, "r²SCAN+rVV10": 1.13, "optB88-vdW": 0.99, "RPBE": 0.95}}, {"step": "H2* → H2(g)", "times": "3", "rev-vdW-DF2": [0.4, 0.4, 10.5, 11.1, 11.6], "r²SCAN+rVV10": [0.49, 0.49, 9.5, 10.3, 10.9], "optB88-vdW": [0.35, 0.35, 11.0, 11.6, 11.9], "RPBE": [0.21, 0.21, 12.6, 12.8, 13.0], "log10_prefactor": 14.7}]}]}, "competing_reactions": {"fastest_steps_of_each_reactant_and_ligand": {"MoOCl4*": [{"step": "MoOCl4* → MoOCl2* + 2 Cl*, with no saddle by assumption", "values": "as above"}, {"step": "MoOCl4* + Al* → MoOCl3* + AlCl*", "note": "Its lowest proposed path had no saddle. Any further barrier is the height of a pose on that path over the lowest one.", "rev-vdW-DF2": [-0.7, 0.05, 12.5, 12.7, 12.8], "r²SCAN+rVV10": [-0.75, 0.19, 11.0, 11.5, 11.8], "optB88-vdW": [-0.76, 0.0, 13.0, 13.1, 13.1], "RPBE": [-0.96, 0.16, 11.3, 11.7, 12.0], "log10_prefactor": 13.1}, {"step": "MoOCl4* → MoOCl3* + Cl*", "rev-vdW-DF2": [-1.06, 0.0, 12.2, 12.2, 12.2], "r²SCAN+rVV10": [-1.11, 0.0, 12.3, 12.3, 12.3], "optB88-vdW": [-1.06, 0.0, 12.3, 12.3, 12.3], "RPBE": [-0.89, 0.0, 12.3, 12.3, 12.3], "bonds_at_the_saddle": "Mo–Cl 2.58 Å", "log10_prefactor": 12.3}, {"step": "MoOCl4* → MoOCl4(g)", "rev-vdW-DF2": [6.07, 6.07, -46.6, -35.5, -27.7], "r²SCAN+rVV10": [6.79, 6.79, -54.3, -41.8, -33.1], "optB88-vdW": [5.98, 5.98, -45.6, -34.7, -27.0], "RPBE": [3.88, 3.88, -23.3, -16.2, -11.3], "log10_prefactor": 17.9}], "AlH3(N(CH3)3)*": [{"step": "AlH3(N(CH3)3)* → AlH2(N(CH3)3)* + H*", "rev-vdW-DF2": [-0.13, 0.08, 12.5, 12.6, 12.7], "r²SCAN+rVV10": [-0.16, 0.07, 12.6, 12.7, 12.7], "optB88-vdW": [-0.1, 0.1, 12.3, 12.4, 12.5], "RPBE": [-0.16, 0.08, 12.4, 12.5, 12.6], "bonds_at_the_saddle": "Al–H 1.90 Å", "log10_prefactor": 13.3}, {"step": "AlH3(N(CH3)3)* → AlH3* + N(CH3)3*", "rev-vdW-DF2": [0.57, 1.39, -1.0, 1.4, 3.1], "r²SCAN+rVV10": [0.66, 1.5, -2.2, 0.4, 2.3], "optB88-vdW": [0.53, 1.38, -0.9, 1.5, 3.2], "RPBE": [0.84, 1.48, -2.0, 0.6, 2.4], "bonds_at_the_saddle": "Al–N 3.16 Å", "log10_prefactor": 13.6}, {"step": "AlH3(N(CH3)3)* → AlH3(N(CH3)3)(g)", "rev-vdW-DF2": [3.54, 3.54, -19.6, -13.2, -8.7], "r²SCAN+rVV10": [3.95, 3.95, -24.0, -16.8, -11.8], "optB88-vdW": [3.43, 3.43, -18.3, -12.1, -7.8], "RPBE": [2.6, 2.6, -9.5, -4.9, -1.6], "log10_prefactor": 18.0}], "N(CH3)3*": [{"step": "N(CH3)3* → CH3N(CH2)CH3* + H*", "rev-vdW-DF2": [-0.74, 0.59, 7.9, 8.7, 9.3], "r²SCAN+rVV10": [-0.84, 0.62, 7.6, 8.4, 9.1], "optB88-vdW": [-0.63, 0.68, 6.9, 7.9, 8.6], "RPBE": [-0.49, 0.75, 6.2, 7.3, 8.1], "bonds_at_the_saddle": "C–H 1.49 Å", "log10_prefactor": 13.9}, {"step": "N(CH3)3* → N(CH3)3(g)", "values": "as above"}, {"step": "N(CH3)3* + O* → CH3N(CH2)CH3* + OH*", "rev-vdW-DF2": [0.37, 1.37, -1.1, 1.2, 2.8], "r²SCAN+rVV10": [0.33, 1.4, -1.4, 1.0, 2.6], "optB88-vdW": [0.49, 1.46, -2.0, 0.4, 2.2], "RPBE": [0.61, 1.59, -3.4, -0.7, 1.2], "bonds_at_the_saddle": "C–H 1.50 Å, H–O 1.16 Å", "log10_prefactor": 13.3}]}, "the_precursor_alone": {"about": "One dose and purge of the precursor on the clean face at 400 °C, in rev-vdW-DF2's simulation.", "gases_given_off_less_taken_up_per_nm2": {"MoOCl4(g)": -16, "MoCl4(g)": 13, "Cl2(g)": 4.3, "MoOCl3(g)": 1.4, "MoO2Cl2(g)": 0.037}, "left_on_each_nm2": {"O*": 14}, "doubt": "For its gases to leave at 400 °C, the model's crowding has to weaken their binding: MoCl4's by at least 3.1 eV, Cl2's by at least 3.7 eV and MoOCl3's by at least 2.6 eV. On a real face they may stay, or react in another way.", "one_of_its_routes": "MoOCl4(g) → MoCl4(g) + O*", "steps": [{"step": "MoOCl4(g) → MoOCl4*", "values": "as above"}, {"step": "MoOCl4* → MoCl4* + O*", "note": "In DFT further bonds parted beyond its top.", "rev-vdW-DF2": [-1.16, 0.16, 10.8, 11.0, 11.2], "r²SCAN+rVV10": [-1.18, 0.18, 10.5, 10.8, 11.0], "optB88-vdW": [-1.22, 0.12, 11.1, 11.4, 11.5], "RPBE": [-1.12, 0.12, 11.1, 11.3, 11.5], "bonds_at_the_saddle": "Mo–O 2.56 Å", "log10_prefactor": 12.4}, {"step": "MoCl4* → MoCl4(g)", "rev-vdW-DF2": [5.74, 5.74, -42.1, -31.6, -24.3], "r²SCAN+rVV10": [5.91, 5.91, -43.9, -33.1, -25.5], "optB88-vdW": [5.64, 5.64, -41.0, -30.7, -23.5], "RPBE": [3.59, 3.59, -19.2, -12.7, -8.2], "log10_prefactor": 18.9}]}, "by_thermodynamics": {"about": "Each reactant's most favourable overall reaction by itself or with the film, whatever its rate, among the calculated solids and this network's gases, by rev-vdW-DF2's free energy at 300 °C.", "MoOCl4": {"reaction": "3/2 Mo(s) + MoOCl4(g) → 2 MoCl2(s) + 1/2 MoO2(s)", "electronic energy, and free energy at 200, 300 and 400 °C with each gas at 1 bar, in eV": {"rev-vdW-DF2": [-2.94, -1.76, -1.53, -1.3], "r²SCAN+rVV10": [-3.42, -2.24, -2.01, -1.78], "optB88-vdW": [-3.24, -2.06, -1.83, -1.6], "RPBE": [-1.34, -0.16, 0.08, 0.31]}, "agreement": "The functionals disagree on the sign at 300 °C, where they differ by up to 2.09 eV, or 153% of its mean size."}, "AlH3(N(CH3)3)": {"reaction": "6 Mo(s) + AlH3(N(CH3)3)(g) → 3 Mo2C(s) + AlN(s) + 6 H2(g)", "electronic energy, and free energy at 200, 300 and 400 °C with each gas at 1 bar, in eV": {"rev-vdW-DF2": [-3.46, -7.13, -7.68, -8.24], "r²SCAN+rVV10": [-3.14, -6.81, -7.36, -7.92], "optB88-vdW": [-3.39, -7.07, -7.61, -8.17], "RPBE": [-2.32, -6.0, -6.54, -7.11]}, "agreement": "The functionals agree on the sign at 300 °C, where they differ by up to 1.14 eV, or 16% of its mean size."}}, "decomposition_in_the_gas": {"method": "Single points in Gaussian bases in our DFT code, on PBE0-D3(BJ) structures, for the single steps that a search with the learned potential OrbMol-v2 found likeliest. Saddles have transition-state theory's rates, and bonds that break without one a ceiling, from rejoining at every collision. The rates are for 10 Pa of the vapour in 100 Pa of N2, and are forward ones alone, so less is lost where the products rejoin. Surfaces, chains and routes of several steps aren't counted, and can be far faster. Against 5 measured rates of silanes' and aluminium alkyls' eliminations at high pressure, the rates were off by a mean factor of 18.1 in ωB97M-V, 19.8 in PBE0-D3(BJ) and 86.0 in r²SCAN-D4. As free-energy barriers, in ωB97M-V, 8 differences between them of over 0.2 eV (0.68 on average) were 29% off, and 100% had the right sign. So ωB97M-V missed our pass mark (tenfold, with differences under 50% off and 85% right in sign). No transition metal's rate was checked, nor the slowing at low pressure. These rates aren't in the simulation.", "MoOCl4": {"fastest_at_400_°C": "MoOCl4 → MoOCl3 + Cl", "log10 of a ceiling on the calculated channels' forward rate per second at 200, 300 and 400 °C": {"ωB97M-V": [-3.8, -0.9, 1.0], "PBE0-D3(BJ)": [-5.6, -2.3, -0.1], "r²SCAN-D4": [-8.2, -4.3, -1.8], "ωB97M(2)": [-5.7, -2.4, -0.2], "CCSD(T)": [-4.7, -1.6, 0.4]}}, "AlH3(N(CH3)3)": {"fastest_at_400_°C": "AlH3(N(CH3)3) → AlH3 + N(CH3)3", "log10 of a ceiling on the calculated channels' forward rate per second at 200, 300 and 400 °C": {"ωB97M-V": [2.3, 4.2, 5.3], "PBE0-D3(BJ)": [2.3, 4.2, 5.3], "r²SCAN-D4": [2.0, 4.1, 5.2], "ωB97M(2)": [2.2, 4.2, 5.3], "CCSD(T)": [2.1, 4.1, 5.3]}}}}, "simulated_growth": {"about": "Simulated every 25 °C. Growth is the metal's atoms a nm² in the last cycle, and counts from 0.15. It's unlimited, as in chemical vapour deposition, if it's over 30 or if a dose of the precursor by itself still deposits over a quarter as much after 200 to 1,900 s of it, on the shared steps, which lack any traps or routes that this cycle's add. That deposit may then still be changing, by tenfold or more. What one reactant deposits otherwise is named at about that share, and etching is a net loss of the metal. Such rates assume an endless supply of gas. Self-limited growth needn't be saturated, since the cycle may clear the residues that stop a reactant by itself. A window is where growth is self-limited, the metal's share of the deposit is within 9 at.% of the film's, the precursor doesn't go on depositing with its residues, and no foreign solid is named. One is named only if it's favoured at the end of every dose (in unlimited growth, of the precursor's), among the elements and the incomplete set of compounds, nearly all binary, that were calculated. The face also has to hold over one atom a nm² of each of its foreign elements, even if only in whole ligands, so a solid may be favoured within a window too. Of several, the one that gains most for each of its atoms is named, though another may be more stable. Where the cycles swing, and no solid passes that test in all of them, one that passes it in over half of them is named. All four functionals put every checked deposition from a halide, a carbonyl or RuO4 too far uphill, by about half of its enthalpy's mean size, so a lack of growth, or etching, may be false even where they agree.", "doubt": "AlCl or AlCl3 or MoOCl3 leaves as fast as its vapour pressure in the model allows at 275 °C in r²SCAN+rVV10; 50 °C in optB88-vdW. That rate is an upper bound, and the pressure can be several powers of ten off, so any etching, onset or end of growth there is unsure. Near or below the simulated amounts of O*, DFT's layers rebuild the face or react, so their saturation is unsure, and a real face may go on reacting.", "rev-vdW-DF2": {"outcomes": {"50 °C": "no growth of Mo, with solid Al2O3 favoured; the co-reactant by itself, from the clean face, goes on depositing its own metal", "75 °C": "growth, with solid Al2O3 favoured; the co-reactant by itself, from the clean face, goes on depositing its own metal", "100 °C": "the cycles deposit an excess of the co-reactant's metal; the co-reactant by itself, from the clean face, goes on depositing its own metal", "125 °C": "the cycles deposit an excess of the co-reactant's metal, off the film's composition; the co-reactant by itself, from the clean face, goes on depositing its own metal", "150 °C": "the cycles deposit an excess of the co-reactant's metal, off the film's composition, with solid Al2O3 favoured; the co-reactant by itself, from the clean face, goes on depositing its own metal", "175 to 200 °C": "the cycles deposit an excess of the co-reactant's metal, off the film's composition; the co-reactant by itself, from the clean face, goes on depositing its own metal", "225 to 500 °C": "the cycles deposit an excess of the co-reactant's metal, with solid Al2O3 favoured; the co-reactant by itself, from the clean face, goes on depositing its own metal", "525 °C": "no growth of Mo, with solid Al2O3 favoured; the co-reactant by itself, from the clean face, goes on depositing its own metal", "550 to 650 °C": "the cycles deposit an excess of the co-reactant's metal, off the film's composition, with solid Al2O3 favoured; the co-reactant by itself, from the clean face, goes on depositing its own metal"}, "°C": [100, 150, 200, 250, 300, 350, 400], "Mo in a cycle": [0.12, 1.9, 4.8, 0, 0, 0, 0], "Al in a cycle": [220, 8200, 130000, 19, 12, 250, 43], "Mo from the precursor alone": [0, 0, 0, 0, 0, 0, 0], "atoms from AlH3(N(CH3)3) alone, in one dose after a long exposure of the clean face": [260, 8800, 86000, 600000, 3700000, 11000000, 11000000], "still_changing_in_the_last_cycle": "225 to 525 °C", "at_50_°C_where_the_cycles_give_no_growth": {"left_on_each_nm2": {"O*": 14, "H*": 14, "Al*": 12, "AlO*": 3.7}}}, "r²SCAN+rVV10": {"outcomes": {"50 °C": "no growth of Mo, with solid Al2O3 favoured", "75 to 225 °C": "no growth of Mo, with solid Al2O3 favoured; the co-reactant by itself, from the clean face, goes on depositing its own metal", "250 to 275 °C": "the cycles deposit an excess of the co-reactant's metal, with solid Al2O3 favoured; the co-reactant by itself, from the clean face, goes on depositing its own metal", "300 to 400 °C": "no growth of Mo, with solid Al2O3 favoured; the co-reactant by itself, from the clean face, goes on depositing its own metal", "425 °C": "the cycles deposit an excess of the co-reactant's metal, with solid Al2O3 favoured; the co-reactant by itself, from the clean face, goes on depositing its own metal", "450 to 600 °C": "no growth of Mo, with solid Al2O3 favoured; the co-reactant by itself, from the clean face, goes on depositing its own metal", "625 °C": "the cycles deposit an excess of the co-reactant's metal, with solid Al2O3 favoured; the co-reactant by itself, from the clean face, goes on depositing its own metal", "650 °C": "the cycles deposit an excess of the co-reactant's metal, off the film's composition, with solid Al2O3 favoured; the co-reactant by itself, from the clean face, goes on depositing its own metal"}, "°C": [100, 150, 200, 250, 300, 350, 400], "Mo in a cycle": [0, 0, 0, 0, 0, 0, 0], "Al in a cycle": [0, 0, 0.016, 2.2, 0.75, 0.19, 0.14], "Mo from the precursor alone": [0, 0, 0, 0, 0, 0, 0], "atoms from AlH3(N(CH3)3) alone, in one dose after a long exposure of the clean face": [2.7, 120, 2600, 23000, 150000, 910000, 6700000], "still_changing_in_the_last_cycle": "275 to 500 and 650 °C", "at_400_°C_where_the_cycles_give_no_growth": {"left_on_each_nm2": {"Al*": 14, "O*": 14, "AlO*": 5.5}}}, "optB88-vdW": {"outcomes": {"50 to 100 °C": "no growth of Mo, with solid Al2O3 favoured; the co-reactant by itself, from the clean face, goes on depositing its own metal", "125 to 150 °C": "the cycles deposit an excess of the co-reactant's metal, off the film's composition, with solid MoC favoured; the co-reactant by itself, from the clean face, goes on depositing its own metal", "175 °C": "the cycles deposit an excess of the co-reactant's metal, off the film's composition; the co-reactant by itself, from the clean face, goes on depositing its own metal", "200 to 525 °C": "no growth of Mo, with solid Al2O3 favoured; the co-reactant by itself, from the clean face, goes on depositing its own metal", "550 to 650 °C": "the cycles deposit an excess of the co-reactant's metal, off the film's composition, with solid Al2O3 favoured; the co-reactant by itself, from the clean face, goes on depositing its own metal"}, "°C": [100, 150, 200, 250, 300, 350, 400], "Mo in a cycle": [0, 1.5, 0, 0, 0, 0, 0], "Al in a cycle": [0, 15000, 0.99, -0.14, 0, -0.22, 0], "Mo from the precursor alone": [0, 0, 0, 0, 0, 0, 0], "atoms from AlH3(N(CH3)3) alone, in one dose after a long exposure of the clean face": [600, 18000, 180000, 1100000, 8100000, 11000000, 11000000], "still_changing_in_the_last_cycle": "200 to 350 and 400 °C", "where_the_layer_swings_from_cycle_to_cycle_so_that_the_last_ones'_mean_is_given": "100 °C", "at_100_°C_where_the_cycles_give_no_growth": {"left_on_each_nm2": {"Al*": 12, "O*": 10, "AlCl*": 9.9, "H*": 7.2}}}, "RPBE": {"outcomes": {"50 to 75 °C": "no growth of Mo, with solid Al2O3 favoured; the co-reactant by itself, from the clean face, goes on depositing its own metal", "100 °C": "growth, with solid Al2O3 favoured; the co-reactant by itself, from the clean face, goes on depositing its own metal", "125 to 225 °C": "the cycles deposit an excess of the co-reactant's metal, off the film's composition; the co-reactant by itself, from the clean face, goes on depositing its own metal", "250 to 600 °C": "no growth of Mo, with solid Al2O3 favoured; the co-reactant by itself, from the clean face, goes on depositing its own metal", "625 to 650 °C": "the cycles deposit an excess of the co-reactant's metal, with solid Al2O3 favoured; the co-reactant by itself, from the clean face, goes on depositing its own metal"}, "°C": [100, 150, 200, 250, 300, 350, 400], "Mo in a cycle": [1.3, 16, 16, 0, 0, 0, 0], "Al in a cycle": [0, 560, 11000, 0.55, 0.23, 0.11, 0.057], "Mo from the precursor alone": [0, 0, 0, 0, 0, 0, 0], "atoms from AlH3(N(CH3)3) alone, in one dose after a long exposure of the clean face": [15, 590, 10000, 80000, 610000, 4000000, 11000000], "still_changing_in_the_last_cycle": "250 to 525 °C", "where_the_layer_swings_from_cycle_to_cycle_so_that_the_last_ones'_mean_is_given": "125 to 150 °C", "at_75_°C_where_the_cycles_give_no_growth": {"left_on_each_nm2": {"O*": 6.9, "H*": 6.3, "Al(N(CH3)3)*": 2.7, "AlCl*": 0.91}, "most_limiting_step": "Al(N(CH3)3)* → Al* + N(CH3)3*, in the dose and purge of AlH3(N(CH3)3). Its barrier on the bare face is 1.05 eV. Made ten times faster both ways, it raises the growth a few cycles later from 0.045 to 0.27, the most of 15 tried that pile up no residue. Over the last 20 of 200 more cycles the mean growth is 0.27 with that haste, and 0.045 without."}}, "rev-vdW-DF2, if every adsorbate crowds every other": {"50 to 100 °C": "no growth of Mo, with solid MoCl2 favoured", "125 to 650 °C": "no growth of Mo, with solid MoO2 favoured"}, "rev-vdW-DF2, if a metal atom can join or leave the film with one halogen, as at a kink": {"50 °C": "no growth of Mo, with solid Al2O3 favoured; the co-reactant by itself, from the clean face, goes on depositing its own metal", "75 °C": "growth, with solid Al2O3 favoured; the co-reactant by itself, from the clean face, goes on depositing its own metal", "100 °C": "the cycles deposit an excess of the co-reactant's metal; the co-reactant by itself, from the clean face, goes on depositing its own metal", "125 to 200 °C": "the cycles deposit an excess of the co-reactant's metal, off the film's composition; the co-reactant by itself, from the clean face, goes on depositing its own metal", "225 to 475 °C": "the cycles deposit an excess of the co-reactant's metal, with solid Al2O3 favoured; the co-reactant by itself, from the clean face, goes on depositing its own metal", "500 to 525 °C": "no growth of Mo, with solid Al2O3 favoured; the co-reactant by itself, from the clean face, goes on depositing its own metal", "550 to 650 °C": "the cycles deposit an excess of the co-reactant's metal, off the film's composition, with solid Al2O3 favoured; the co-reactant by itself, from the clean face, goes on depositing its own metal"}}, "one_simulated_cycle": {"about": "Cycle 100 of rev-vdW-DF2's simulation at 75 °C, on each nm². Only the largest amounts are given.", "doses": [{"dose": "MoOCl4", "gases_given_off_less_taken_up": {"MoOCl4(g)": -73, "MoOCl3(g)": 69, "AlCl3(g)": 21, "MoO2Cl2(g)": 2.2, "AlH3(N(CH3)3)(g)": 1.6, "MoCl4(g)": 1.6, "Cl2(g)": 0.0073}, "left_after_its_purge": {"H*": 9.4, "Cl*": 6.2, "O*": 5.8, "AlCl3*": 3.1, "N*": 0.16, "C*": 0.1}}, {"dose": "AlH3(N(CH3)3)", "gases_given_off_less_taken_up": {"H2(g)": 38, "AlH3(N(CH3)3)(g)": -27, "N(CH3)3(g)": 25, "AlCl3(g)": 4.0}, "left_after_its_purge": {"Al*": 14, "H*": 14, "O*": 5.2, "AlCl*": 3.5, "Al(N(CH3)3)*": 1.6, "AlO*": 0.63}}]}, "simulated_window_up_to_400_°C": {"rev-vdW-DF2": "none", "r²SCAN+rVV10": "none", "optB88-vdW": "none", "RPBE": "none", "agreement": "No functional has one.", "rev-vdW-DF2, if every adsorbate crowds every other": "none", "rev-vdW-DF2, if the steps whose tops weren't found have no barrier": "none", "rev-vdW-DF2, if a metal atom can join or leave the film with one halogen, as at a kink": "none"}}